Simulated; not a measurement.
{"formula": "Sr2MnNbO6", "space_group": "C2/m", "property": "lattice thermal conductivity", "of": {"temperature_K": 300}, "method": {"name": "harmonic phonons by finite displacements in r²SCAN+U", "program": "Our DFT code for the forces and phonopy 4.13 for the interpolation, with our own scripts for the force constants and sums", "known_error": "In our tests of r²SCAN, 11 of 136 crystals with a measured structure had an imaginary mode, and in 7 crystals whose lowest mode was at 20i to 73i cm⁻¹, VASP's lay within 9 cm⁻¹ of it."}, "notes": ["The remaining notes are on the crystal's structure and ground state.", "In our tests on oxides, the gap in r²SCAN with a U missed measured ones by 0.5 eV on average, and was about as often too wide as too narrow.", "r²SCAN+U can choose the wrong magnetic order, or give one to a crystal that really has none."], "caution": "Some of these results are doubtful; see the notes after them.", "values": {"conductivity_W_per_m_K": null}, "structure": {"cell": {"a": 7.74, "b": 7.836, "c": 5.644, "beta": 132.85}, "sites": [["Sr", "4g", 0, 0.2473, 0], ["Mn", "2c", 0, 0, 0.5], ["Nb", "2d", 0, 0.5, 0.5], ["O", "4h", 0, 0.2463, 0.5], ["O", "4i", 0.2093, 0, 0.4276], ["O", "4i", 0.3013, 0, 0.0305]], "relaxed_in": "r²SCAN+U (U = 1.7 eV on Mn)", "starting_structure": "a calculated one from the Materials Project"}, "ground_state": {"method": "r²SCAN+U", "program": "our DFT code", "energy_above_hull_meV_per_atom": 0, "magnetic_order": "antiferromagnetic"}, "notes_on_the_results": {"notes": ["No conductivity was calculated, since the Boltzmann equation needs every phonon to be real.", "There are imaginary modes at 2 of the 6 wavevectors that were calculated. The lowest calculated mode is 46i cm⁻¹ at Γ. It has 90% of its kinetic energy on O. O moves furthest. So the crystal would distort at 0 K, unless zero-point motion prevents it. Heat can make such a structure stable, which harmonic phonons can't show."]}, "run_times": {"this_property": ["Our DFT code, r²SCAN+U single point, 90 runs (spin-polarised): from 55 s (20 atoms, 240 k-points) to 3.5 min (40 atoms, 120 k-points) on 16 vCPUs, summing to 2.6 h.", "Our DFT code, PBEsol+U single point, 4 runs (20 atoms, spin-polarised): from 9 s (24 k-points, light settings) to 14 s (32 k-points) on 4 vCPUs (AMD EPYC), summing to 45 s.", "Our DFT code, PBEsol+U single point, 2 runs (20 atoms, spin-polarised): 12 s (150 k-points) and 16 s (192 k-points) on 16 vCPUs (AMD EPYC).", "Our DFT code, PBEsol+U search for the lowest filling of the orbitals, 2 runs (20 atoms, 16 k-points, spin-polarised, light settings): 7 to 12 s each on 4 vCPUs (AMD EPYC).", "Our DFT code, PBEsol+U relaxation (20 atoms, 72 k-points, spin-polarised, 8 steps): 18 s on 16 vCPUs (AMD EPYC).", "Our DFT code, PBEsol+U single point with band energies, 3 runs (20 atoms, 150 k-points, spin-polarised): from 14 s (bands at 10 k-points) to 35 s (bands at 162 k-points) on 16 vCPUs (AMD EPYC), summing to 64 s.", "Our DFT code, PBEsol+U DFPT permittivity and Born charges with their ground state (20 atoms, 96 k-points, further k-points of its own for the field's response, spin-polarised): 94 s on 16 vCPUs (AMD EPYC).", "phonopy, phonon spectrum and thermal properties from given force constants (10 atoms): 4 s on 4 vCPUs (AMD EPYC).", "phonopy, phonon density of states from given force constants (10 atoms): 2 s on 4 vCPUs (AMD EPYC).", "Together these used 42 vCPU-hours."]}}